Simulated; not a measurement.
{"formula": "SrPdAl11", "space_group": "C2/m", "property": "relaxed structure and formation energy", "method": {"name": "r²SCAN", "program": "dft", "known_error": "On alloys and other crystals with few anions or none in our tests, it missed measured formation enthalpies by 0.05 eV per atom and volumes by 1.5% on average. Its competing phases and elements may have used any of our builds. Put on one zero, their energies agreed within 0.13 meV per atom in nine of ten, but about one magnetic run in fifty ended in another state."}, "notes": ["A learned potential took the relaxation's first steps, and DFT finished it. No distortion of lower symmetry was looked for, except any that an order of spins or orbitals brings, so the crystal may be unstable against one.", "The hull is built from a list of measured and predicted phases of these elements, in the same method. Most of those were relaxed by a learned potential and then loosely by DFT, which in a few left the potential's cell as it was.", "In our tests the cohesive energies of 22 transition metals missed by 0.4 eV per atom on average, and a compound carries its elements' errors in proportion.", "The states at the Fermi level are averaged over about 0.1 eV.", "A label such as Al1 counts that element's sites, in the structure's order.", "The formation energy is relative to fcc Sr (ferromagnetic in r²SCAN, unlike the real metal; the moments lower that metal by about 8 meV per Sr atom), fcc Pd (ferromagnetic in r²SCAN, unlike the real metal; the moments lower that metal by about 10 meV per Pd atom) and fcc Al.", "Our list of phases has no other structure of this formula, so none was compared."], "structure": {"cell": {"a": 5.21, "b": 12.895, "c": 7.245, "beta": 109.6}, "sites": [["Sr", "2a", 0, 0, 0], ["Pd", "2d", 0, 0.5, 0.5], ["Al", "2c", 0, 0, 0.5], ["Al", "4e", 0.25, 0.25, 0], ["Al", "8j", 0.1114, 0.3881, 0.2325], ["Al", "8j", 0.1725, 0.178, 0.3566]], "relaxed_in": "r²SCAN", "before_relaxation": {"source": "a calculated one from the Alexandria database", "space_group": "C2/m", "cell": {"a": 5.213, "b": 12.88, "c": 7.402, "beta": 108.46}, "sites": [["Sr", "2a", 0, 0, 0], ["Pd", "2d", 0, 0.5, 0.5], ["Al", "2c", 0, 0, 0.5], ["Al", "4e", 0.25, 0.25, 0], ["Al", "8j", 0.1124, 0.389, 0.2321], ["Al", "8j", 0.1739, 0.1773, 0.3578]]}}, "values": {"formation_energy_eV_per_atom": -0.209, "energy_above_hull_meV_per_atom": 53, "cohesive_energy_eV_per_atom": 3.7, "band_gap_eV": 0.0, "states_at_fermi_level_per_eV_per_atom": 0.34, "unenhanced_sommerfeld_coefficient_mJ_per_K2_per_mol_of_atoms": 0.81, "density_g_per_cm3": 3.55, "volume_Å3_per_atom": 17.64, "magnetic_order": "none", "dimensions_of_bonding": 3, "is_polar": false, "nearest_neighbours_Å": {"Al–Al": 2.61, "Pd–Al": 2.61, "Sr–Al": 3.35}, "neighbours": {"Sr": "18 Al at 3.35 to 3.62 Å and 2 Pd at 3.68 Å", "Pd": "10 Al (2 at 2.61, 4 at 2.63 and 4 at 2.84 Å) and 2 Sr at 3.68 Å [icosahedron]", "Al1": "2 Pd at 2.61 Å, 8 Al (4 at 2.70 and 4 at 2.79 Å) and 2 Sr at 3.62 Å [icosahedron]", "Al2": "10 Al at 2.61 to 2.93 Å and 2 Sr at 3.48 Å [icosahedron]", "Al3": "1 Pd at 2.63 Å, 9 Al at 2.70 to 3.17 Å and 2 Sr at 3.36 and 3.39 Å [distorted icosahedron]", "Al4": "12 Al at 2.70 to 3.35 Å, 1 Pd at 2.84 Å and 1 Sr at 3.35 Å"}, "lowest_mixture_of_other_formulas": [{"formula": "SrPdAl6", "space_group": "P4/mmm", "share_of_atoms": 0.615, "formation_energy_eV_per_atom": -0.425, "structure_is_from": "Alexandria"}, {"formula": "Al", "share_of_atoms": 0.385}], "energy_above_that_mixture_meV_per_atom": 53}, "notes_on_the_results": {"notes": ["No moments survive from a start with parallel spins."]}, "run_times": {"relaxation_and_ground_state": ["The learned potential PET-MAD, first guess at the structure, which DFT may not use (13 atoms): 11 s on 4 vCPUs (AMD EPYC).", "r²SCAN single point, 2 runs (13 atoms): 10 s (160 k-points, light settings) and 13 s (45 k-points, spin-polarised) on 4 vCPUs (AMD EPYC).", "r²SCAN single point, 2 runs (13 atoms): 6 s (384 k-points) and 7 s (160 k-points, spin-polarised, light settings) on 16 vCPUs (AMD EPYC).", "r²SCAN relaxation, 2 runs (13 atoms): 13 s (192 k-points, 6 steps) and 18 s (384 k-points, 5 steps) on 16 vCPUs (AMD EPYC).", "r²SCAN single point with band energies (13 atoms, 240 k-points, bands at 294 k-points): 13 s on 16 vCPUs (AMD EPYC).", "Together these used 17 vCPU-minutes."]}}